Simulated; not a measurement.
{"what": "The passage of one Li atom through monolayer h-BN with a four-atom hole (one B and its three neighbours).", "series": ["Metals through monolayer h-BN with a four-atom hole (one B and its three neighbours) (the metal changes)", "Li through openings in monolayer h-BN (the opening changes)"], "method": "Plane-wave PAW DFT in our DFT code, with a smooth cutoff about 510 eV, Gaussian smearing of 0.01 eV, a dipole correction and a search for lower electronic states at each minimum and top. Structures, and every value that names no other method, are from r²SCAN+rVV10 on Γ alone, at its own lattice constant. The values of HSE06+rVV10, rev-vdW-DF2, RPBE are single points at those structures, and not their own minima or saddles. HSE06's rVV10 has our DFT code's own fitted damping. RPBE has no dispersion. The periodic cell is neutral, with one guest, and the sheet free-standing, with no substrate, metal film or field. Energies are static, with no zero-point or thermal terms, and with collinear spin and no spin–orbit coupling.", "search": "The learned potential PET-MAD-S 1.6 proposed the structures: it dropped the atom on up to ten spots of each face (or of one, where they're alike) and put it at 16 random places in the sheet, all within 3.1 Å of the defect's middle. The minima and tops given here were then relaxed in r²SCAN+rVV10, with every atom free and the cell fixed, the tops by a climbing elastic band. The atom was also dropped into the widest channel in r²SCAN+rVV10 itself. The path is the lowest over all those hops, which may be joined through copies by symmetry. Hops that looked far lower than the highest weren't climbed. No path was tried on which the atom stays behind in place of one of the sheet's, so a lower route may exist.", "lab_check": "The barriers are unchecked, as we found no measured one for a metal's passage through a known opening. Against related measurements, mostly on supported sheets or bulk crystals, r²SCAN+rVV10 missed two of our marks. Taking a top under the free atom's energy plus 0.3 eV as passable, it gave 4 of 5 reported outcomes (3 of them inferred with DFT's help), but not the only one that was blocked, Au at bilayer silica. For K on graphene it gave a binding 46% (0.46 eV) stronger, and a height just over 7% lower, than those on graphite, against marks of 25% and 7%. It met our marks on 6 bond lengths in graphene's holes (1.2% off on average; 4 are EXAFS fits of N-doped carbon powders) and on adatoms' sites and magnetism (5 of 6 right, but not Co's site).", "known_errors": "The search can miss a lower path or minimum. A second one, with other random starts and twice the effort, moved 5 of 58 random cases' barriers by over 0.1 eV: one down by 0.4 eV (53%), and four up by 8 to 14%. Another learned potential led DFT to a barrier over 0.1 eV lower in 2 of 27 (by 4 to 5%), and to such a deeper minimum in 1 of 28 (by 7% of its binding). Cells about twice as large moved 10 barriers by 0.05 eV on average (1.5% of their mean, but 45% of the smallest), and their binding energies by up to 7%, though the cases that depend most on the k-mesh weren't among them. In 4 cases VASP, on the same structures, differed by up to 0.02 eV in the barrier (at most 8%) and up to 0.13 eV in the binding energy (29% of that one).", "definitions": "A minimum counts if the guest has pulled none of the sheet's atoms from its place and lies within 3.9 Å of the defect's axis, or else only where no other was found. A landing is the lowest such one that an atom dropped from that side relaxed into, which can lie within the sheet, or at which the proposed paths stopped at over 0.5 Å from the middle on that side, if the way from there has the same top. A barrier is the path's top over that landing, so it leaves out the energy to get away again afterwards. The binding energy is the free atom's and the empty sheet's, less that of the deepest minimum that counts, which needn't lie on the path. A height is over the sheet's middle plane, as that lies about the atom. The solid metal is bcc Li.", "empty_sheet": {"cell": "B35N33", "unstrained_lattice_constant_A": 2.499, "faces_are_alike": true, "widest_straight_channel_radius_to_the_nuclei_A": 2.35, "buckling_A": 0.0, "cell_moment_muB": {"r²SCAN+rVV10": 0.0, "HSE06+rVV10": 0.0, "rev-vdW-DF2": 0.0, "RPBE": 0.0}, "highest_filled_and_lowest_empty_level_from_the_upper_vacuum_eV": {"r²SCAN+rVV10": [-6.24, -2.05], "HSE06+rVV10": [-6.78, -1.82]}, "about": "This is the lowest form that was found from starts near the plain cut. One whose atoms have hopped to other sites could be lower.", "largest_move_as_the_opening_relaxed_A": 0.27}, "free_atom_moment_muB": {"r²SCAN+rVV10": 1.0, "HSE06+rVV10": 1.0, "rev-vdW-DF2": 1.0, "RPBE": 1.0}, "outcome": "From above the atom relaxes as far as it does from below, so no barrier was found on the way in. What holds it back is the depth of its minimum. In r²SCAN+rVV10 the opening holds the atom 1.3 eV more tightly than the perfect sheet does, so getting away costs more than passing.", "energies": {"barrier_from_above_eV": {"r²SCAN+rVV10": 0.0}, "binding_energy_eV": {"r²SCAN+rVV10": 1.4, "HSE06+rVV10": 1.31, "rev-vdW-DF2": 1.28, "RPBE": 1.06}, "deepest_minimum_over_the_solid_metal_eV": {"r²SCAN+rVV10": 0.22}, "deepest_minimum_over_an_adatom_on_the_perfect_sheet_eV": {"r²SCAN+rVV10": -1.26, "HSE06+rVV10": -1.18, "rev-vdW-DF2": -1.1, "RPBE": -1.13}}, "agreement": {"binding_energy": "The 4 functionals span 0.34 eV (24% of r²SCAN+rVV10's value), and agree on the sign."}, "landing_from_above": {"height_A": -0.02, "nearest_neighbours_A": {"B": [2.25, 2.25, 2.4, 2.41, 2.48, 2.48]}, "guest_hirshfeld_moment_muB": 0.07, "guest_bader_charge_e": 0.89, "largest_move_of_a_sheet_atom_A": 0.07, "cell_moment_muB": {"r²SCAN+rVV10": 1.0, "HSE06+rVV10": 1.0, "rev-vdW-DF2": 1.0, "RPBE": 1.0}, "highest_filled_and_lowest_empty_level_from_the_upper_vacuum_eV": {"r²SCAN+rVV10": [-2.83, -2.34], "HSE06+rVV10": [-3.06, -2.11]}}, "structures": {"about": "Cartesian positions in Å, from r²SCAN+rVV10, of the guest and of 24 of the sheet's atoms about its way.", "cell": [[14.996, 0.0, 0.0], [-7.498, 12.987, 0.0], [0.0, 0.0, 14.0]], "empty": ["B -1.00 2.13 0.00", "B -2.47 4.30 0.00", "N -1.22 3.57 0.00", "B 1.34 -1.93 0.00", "N 2.48 -2.84 0.00", "B 2.34 -0.19 0.00", "N 3.70 -0.73 0.00", "B 1.00 2.13 0.00", "N 2.26 1.31 0.00", "B 0.00 4.34 0.00", "N 1.22 3.57 0.00", "B 3.76 -2.17 0.00", "B 4.96 -0.01 0.00", "B 3.61 2.09 0.00", "B 2.47 4.30 0.00", "N -3.70 -0.73 0.00", "B -3.76 -2.17 0.00", "N -2.48 -2.84 0.00", "B -2.34 -0.19 0.00", "B -3.61 2.09 0.00", "N -2.26 1.31 0.00", "B 0.00 -4.17 0.00", "B -1.34 -1.93 0.00", "N 0.00 -2.61 0.00"], "landing_from_above": ["Li 0.00 0.10 -0.02", "B -0.94 2.14 0.00", "B -2.46 4.30 0.00", "N -1.21 3.60 0.00", "B 1.34 -1.98 0.00", "N 2.49 -2.85 -0.01", "B 2.39 -0.15 0.00", "N 3.72 -0.74 -0.01", "B 0.94 2.14 0.00", "N 2.27 1.31 0.00", "B 0.00 4.36 0.00", "N 1.21 3.60 0.01", "B 3.76 -2.17 -0.01", "B 4.97 -0.01 -0.01", "B 3.61 2.09 0.00", "B 2.46 4.30 0.01", "N -3.72 -0.74 0.00", "B -3.76 -2.17 0.00", "N -2.49 -2.85 0.00", "B -2.39 -0.15 0.00", "B -3.61 2.09 0.00", "N -2.27 1.31 0.00", "B 0.00 -4.21 0.00", "B -1.34 -1.98 0.00", "N 0.00 -2.65 0.00"]}, "run_times": ["relaxation with r²SCAN+rVV10 in our DFT code (2 atoms): 4 s on 8 vCPUs (AMD EPYC).", "starting structures, relaxed by the learned potential PET-MAD-S 1.6 (68 atoms): 52 s on 4 vCPUs (AMD EPYC).", "r²SCAN+rVV10 relaxations in our DFT code, with searches for lower electronic states, 21 runs (68 to 69 atoms): 28 to 151 s each on 16 vCPUs (AMD EPYC).", "a search for resting places and paths, by the learned potential PET-MAD-S 1.6 (69 atoms): 126 s on 8 vCPUs (AMD EPYC).", "single points in our DFT code, with searches for lower electronic states, by r²SCAN+rVV10, rev-vdW-DF2, RPBE, 3 runs (1 to 69 atoms): 37 to 136 s each on 16 vCPUs (AMD EPYC).", "HSE06+rVV10 single point in our DFT code, started from r²SCAN+rVV10's, with searches for lower electronic states, 2 runs (68 to 69 atoms): 17 to 24 s each on one H200.", "HSE06+rVV10 single point in our DFT code, started from r²SCAN+rVV10's, with searches for lower electronic states (1 atoms): 12 s on one H100.", "r²SCAN+rVV10 relaxation of the solid metal in our DFT code (1 atoms): 8 s on 8 vCPUs (AMD EPYC)."]}